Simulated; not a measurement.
{"formula": "Ag2HgAuI6", "space_group": "P1", "property": "electric field gradients and quadrupole couplings", "method": {"name": "r²SCAN+rVV10", "program": "dft", "known_error": "These runs use the DFT code's usual PAW data, as the ground state did."}, "notes": ["The gradients are for atoms at rest. Vzz is the tensor's principal value of largest size. A coupling is the size of eQVzz/h, for the isotope's tabulated quadrupole moment Q (Stone, IAEA, INDC(NDS)-0833, 2021). A site's number counts its element's sites in the structure's order.", "Spin–orbit coupling is left out, which can move the gradients at and beside Hg, Au and I. In our tests it moved some heavy elements' by next to nothing, and Bi's in Bi₂Se₃ by over half.", "We haven't compared a gradient at Hg with measurement, so the known error doesn't cover it.", "The gradients are those of the magnetic state, whose order, uneven filling of the orbitals or slight distortion can give a site a gradient or an asymmetry that the structure's symmetry forbids. Where it makes a site's atoms differ, the largest is given. An NQR line leaves out the hyperfine field of that order, which would split it.", "The remaining notes are on the crystal's structure and ground state.", "r²SCAN+rVV10 can choose the wrong magnetic order, or give one to a crystal that really has none."], "caution": "Some of these results are doubtful; see the notes after them.", "structure": {"cell": {"a": 7.484, "b": 7.454, "c": 7.285, "alpha": 72.34, "beta": 66.71, "gamma": 72.79}, "sites": [["Ag", "1a", 0, 0, 0], ["Ag", "1a", 0.4112, 0.428, 0.6978], ["Hg", "1a", 0.5841, 0.8249, 0.8611], ["Au", "1a", 0.1457, 0.3732, 0.2875], ["I", "1a", 0.0394, 0.6198, -0.0509], ["I", "1a", 0.2725, 0.1425, 0.6274], ["I", "1a", 0.3634, 0.617, 0.2637], ["I", "1a", 0.5873, 0.1246, 0.0003], ["I", "1a", 0.7222, 0.6305, 0.5608], ["I", "1a", 0.9191, 0.1257, 0.3515]], "relaxed_in": "r²SCAN+rVV10", "starting_structure": "a calculated one from the Alexandria database"}, "values": {"sites": {"Ag1": {"Vzz_1e21_V_per_m2": -5.27, "asymmetry": 0.91}, "Ag2": {"Vzz_1e21_V_per_m2": -5.43, "asymmetry": 0.59}, "Hg": {"Vzz_1e21_V_per_m2": -36.1, "asymmetry": 0.86, "isotope": "201Hg", "quadrupole_coupling_size_MHz": 338, "highest_NQR_line_MHz": 189}, "Au": {"Vzz_1e21_V_per_m2": -13.8, "asymmetry": 0.66, "Vzz_axis": "towards a neighbouring I", "isotope": "197Au", "quadrupole_coupling_size_MHz": 182, "highest_NQR_line_MHz": 97.3}, "I1": {"Vzz_1e21_V_per_m2": 35.7, "asymmetry": 0.65, "isotope": "127I", "quadrupole_coupling_size_MHz": 594, "highest_NQR_line_MHz": 167}, "I2": {"Vzz_1e21_V_per_m2": 41.1, "asymmetry": 0.52, "isotope": "127I", "quadrupole_coupling_size_MHz": 684, "highest_NQR_line_MHz": 196}, "I3": {"Vzz_1e21_V_per_m2": -49.9, "asymmetry": 0.89, "isotope": "127I", "quadrupole_coupling_size_MHz": 829, "highest_NQR_line_MHz": 223}, "I4": {"Vzz_1e21_V_per_m2": 48.9, "asymmetry": 0.7, "isotope": "127I", "quadrupole_coupling_size_MHz": 813, "highest_NQR_line_MHz": 226}, "I5": {"Vzz_1e21_V_per_m2": 61.6, "asymmetry": 0.61, "isotope": "127I", "quadrupole_coupling_size_MHz": 1024, "highest_NQR_line_MHz": 289}, "I6": {"Vzz_1e21_V_per_m2": 57.2, "asymmetry": 0.76, "isotope": "127I", "quadrupole_coupling_size_MHz": 951, "highest_NQR_line_MHz": 262}}}, "ground_state": {"method": "r²SCAN+rVV10", "program": "dft", "energy_above_hull_meV_per_atom": 58, "magnetic_order": "antiferromagnetic"}, "notes_on_the_results": {"notes": ["By Löwdin's projections in the DFT code, Au's d orbitals hold 9.66 electrons, and dxy + dx²−y² − (dxz + dyz)/2 − dz² is +0.16, with z along the axis of Vzz. These counts move charge from anions to cations, so they compare only between sites with like neighbours, and to about 0.03 electron. A positive imbalance makes Vzz more positive, but uneven p orbitals, which aren't counted, often outweigh it.", "The gradient at Au is less sure than the known error says. Those of linear gold(I) were 11 to 38% too small, and those of square-planar gold(III) up to 1.9 mm/s off, most of all where the measured one is near zero.", "Where the asymmetry is near 1, Vzz's sign and axis say little.", "The remaining notes are on the crystal's structure and ground state.", "The crystal's relaxation moved far from the starting structure.", "The ground state's band edges weren't searched for again with spin–orbit coupling, so its gap with that may be too wide.", "In r²SCAN+rVV10, a gap as narrow as this crystal's is often half the real one, or less."]}, "run_times": {"this_property": ["r²SCAN+rVV10 single point with electric field gradients (20 atoms, 147 k-points, spin-polarised): 7.7 min on 16 vCPUs (Intel Xeon).", "r²SCAN+rVV10 single point (20 atoms, 147 k-points, spin-polarised): 12 min on 16 vCPUs (Intel Xeon).", "Together these used 5.2 vCPU-hours."]}}